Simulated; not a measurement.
{"formula": "Ca2SnBi6", "space_group": "C2/m", "property": "relaxed structure and formation energy", "method": {"name": "r²SCAN+rVV10", "program": "our DFT code"}, "notes": ["A learned potential took the relaxation's first steps, and DFT finished it. No distortion of lower symmetry was looked for, except any that an order of spins or orbitals brings, so the crystal may be unstable against one.", "The values with spin–orbit coupling rest on a further run, with no atom moved. All the others leave it out. In our tests on six compounds, our DFT code and VASP differed by 0.01 eV per atom on average in the coupling's effect on the formation energy.", "The hull is built from a list of measured and predicted phases of these elements, in the same method. Most of those were relaxed by a learned potential and then loosely by DFT, which in a few left the potential's cell as it was.", "Without spin–orbit coupling, which lowers free atoms of Tl, Pb, Bi and Po, the cohesive energy is too high.", "The states at the Fermi level are averaged over about 0.1 eV.", "A label such as Bi1 counts that element's sites, in the structure's order.", "The formation energy is relative to fcc Ca, grey Sn and rhombohedral Bi.", "Our list of phases has no other structure of this formula, so none was compared."], "structure": {"cell": {"a": 16.894, "b": 4.337, "c": 8.698, "beta": 119.29}, "sites": [["Ca", "4i", 0.4402, 0, 0.6679], ["Sn", "2a", 0, 0, 0], ["Bi", "4i", 0.0955, 0, 0.6514], ["Bi", "4i", 0.2136, 0, 0.3167], ["Bi", "4i", 0.3458, 0, 0.9832]], "relaxed_in": "r²SCAN+rVV10", "before_relaxation": {"source": "a calculated one from the Alexandria database", "space_group": "C2/m", "cell": {"a": 16.618, "b": 4.658, "c": 8.054, "beta": 114.55}, "sites": [["Ca", "4i", 0.4417, 0, 0.6719], ["Sn", "2a", 0, 0, 0], ["Bi", "4i", 0.095, 0, 0.6598], ["Bi", "4i", 0.2105, 0, 0.3259], ["Bi", "4i", 0.3381, 0, 0.9793]]}}, "values": {"formation_energy_eV_per_atom": -0.324, "energy_above_hull_meV_per_atom": 103, "cohesive_energy_eV_per_atom": 2.9, "band_gap_eV": 0.0, "states_at_fermi_level_per_eV_per_atom": 0.39, "unenhanced_sommerfeld_coefficient_mJ_per_K2_per_mol_of_atoms": 0.92, "density_g_per_cm3": 8.68, "volume_Å3_per_atom": 30.88, "magnetic_order": "none", "formation_energy_with_spin_orbit_eV_per_atom": -0.339, "band_gap_with_spin_orbit_eV": 0.0, "states_at_fermi_level_with_spin_orbit_per_eV_per_atom": 0.36, "dimensions_of_bonding": 3, "is_polar": false, "nearest_neighbours_Å": {"Bi–Bi": 3.01, "Sn–Bi": 3.3, "Ca–Bi": 3.34}, "neighbours": {"Ca": "9 Bi at 3.34 to 3.79 Å and 2 Sn at 3.35 Å", "Sn": "6 Bi (2 at 3.30 and 4 at 3.34 Å) and 4 Ca at 3.35 Å", "Bi1": "3 Bi (1 at 3.01 and 2 at 3.56 Å) and 4 Ca (2 at 3.34 and 2 at 3.46 Å)", "Bi2": "4 Bi (2 at 3.16 and 2 at 3.54 Å), 1 Sn at 3.30 Å and 3 Ca (2 at 3.44 and 1 at 3.54 Å)", "Bi3": "5 Bi (2 at 3.16, 2 at 3.56 and 1 at 3.78 Å), 2 Sn at 3.34 Å and 2 Ca at 3.40 and 3.79 Å"}, "lowest_mixture_of_other_formulas": [{"formula": "CaBi2", "space_group": "Cmcm", "share_of_atoms": 0.667, "formation_energy_eV_per_atom": -0.641, "structure_is_from": "the Materials Project"}, {"formula": "Bi", "share_of_atoms": 0.222}, {"formula": "Sn", "share_of_atoms": 0.111}], "energy_above_that_mixture_meV_per_atom": 103}, "notes_on_the_results": {"notes": ["No moments survive from a start with parallel spins."], "on_the_method": {"known_error": "On compounds with a large volume per atom in our tests, it missed measured formation enthalpies by 0.06 eV per atom and volumes by 1.7% on average. Its competing phases and elements may have used any of our builds. Put on one zero, their energies agreed within 0.13 meV per atom in nine of ten, but about one magnetic run in fifty ended in another state."}}, "run_times": {"relaxation_and_ground_state": ["The learned potential PET-MAD, first guess at the structure, which DFT may not use (9 atoms): 17 s on 4 vCPUs (AMD EPYC).", "Our DFT code, r²SCAN+rVV10 single point, 2 runs (9 atoms): 12 s (135 k-points, light settings) and 13 s (36 k-points, spin-polarised) on 4 vCPUs (AMD EPYC).", "Our DFT code, r²SCAN+rVV10 single point, 2 runs (9 atoms): 10 s (135 k-points, spin-polarised, light settings) and 16 s (384 k-points) on 16 vCPUs (AMD EPYC).", "Our DFT code, r²SCAN+rVV10 relaxation, 2 runs (9 atoms, 135 k-points): 8 s (2 steps) and 21 s (12 steps) on 16 vCPUs (AMD EPYC).", "Our DFT code, r²SCAN+rVV10 single point with band energies (9 atoms, 200 k-points, bands at 239 k-points): 16 s on 16 vCPUs (AMD EPYC).", "Our DFT code, r²SCAN+rVV10 single point with density of states (9 atoms, 80 k-points, 640-point k-mesh for the density of states): 14 s on 16 vCPUs (AMD EPYC).", "Our DFT code, r²SCAN+rVV10+SOC single point with density of states (9 atoms, 80 k-points, 640-point k-mesh for the density of states): 43 s on 16 vCPUs (AMD EPYC).", "Together these used 37 vCPU-minutes."]}}